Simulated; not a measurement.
{"formula": "(H3O)CF3SO3", "space_group": "P2_1/c", "property": "effective masses", "method": {"name": "r²SCAN+rVV10 without spin–orbit coupling or phonons, as the bare bands' conductivity masses, averaged over each edge's carriers at 300 K", "program": "The DFT code and BoltzTraP2 26.3.1"}, "notes": ["A carrier's mass is the harmonic mean over directions.", "The distance to the next band is the least at one k-point, among the states within 0.1 eV of the edge.", "Values are capped at 50 mₑ. A heavier mass is only rough, and the interpolation's noise can make it far too light.", "Coordinates of k are in the reciprocal axes of the conventional cell.", "The remaining notes are on the crystal's structure and ground state.", "In a crystal of molecules, the gap in r²SCAN+rVV10 was typically 35 to 45% narrower than by G₀W₀ in our tests."], "caution": "Some of these results are doubtful; see the notes after them.", "values": {"electron_mass_mₑ": 1.2, "electron_masses_by_direction_mₑ": {"at 4° from the normal to the ab plane": 0.84, "along b": 1.0, "at 4° from a": 2.7}, "electron_density_of_states_mass_mₑ": 1.4, "effective_density_of_conduction_states_at_300_K_per_cm3": 4e+19, "conduction_bottom_at": "Γ", "distance_to_the_next_conduction_band_eV": 0.48, "hole_mass_mₑ": 11, "hole_masses_by_direction_mₑ": {"along c": 5.5, "along b": 12, "normal to the bc plane": "over 50"}, "hole_density_of_states_mass_mₑ": 14, "effective_density_of_valence_states_at_300_K_per_cm3": 1.3e+21, "valence_top_at": "zone-boundary point k = (0.5, 0, 0)", "distance_to_the_next_valence_band_eV": 0.0}, "structure": {"cell": {"a": 5.704, "b": 9.746, "c": 9.383, "beta": 100.89}, "sites": [["C", "4e", 0.0425, 0.2194, 0.0086], ["H", "4e", 0.3902, 0.5492, 0.2254], ["H", "4e", 0.4865, 0.0684, 0.8547], ["H", "4e", 0.5402, 0.0879, 0.6895], ["S", "4e", 0.2754, 0.733, 0.0159], ["O", "4e", 0.2816, 0.6212, 0.9149], ["O", "4e", 0.3339, 0.6938, 0.1687], ["O", "4e", 0.3946, 0.6405, 0.4869], ["O", "4e", 0.425, 0.0513, 0.7493], ["F", "4e", 0.0654, 0.1167, 0.9183], ["F", "4e", 0.125, 0.1793, 0.1444], ["F", "4e", 0.1689, 0.1735, 0.4773]], "relaxed_in": "r²SCAN+rVV10", "starting_structure": "a measured one from the Crystallography Open Database"}, "ground_state": {"method": "r²SCAN+rVV10", "program": "dft", "energy_above_hull_meV_per_atom": 108, "magnetic_order": "none"}, "notes_on_the_results": {"notes": ["The valence band comes within 0.02 eV of its top at Γ too.", "Holes, whose edge lies at the zone-boundary point k = (0.5, 0, 0): 5.54 mₑ along c, 12.4 along b and 380 normal to the bc plane, with a harmonic mean of 11.4. Their band comes within 0.02 eV of that edge at Γ, where the gap counts as direct. Their density-of-states mass, with all bands and valleys, is 14.0 mₑ. At the edge's own wavevector, the next band lies 0.09 eV lower. Among the states within 0.1 eV of the edge, that vertical distance falls to zero.", "The remaining notes are on the crystal's structure and ground state.", "Its volume ends 10% smaller than in the measured structure from which it began. The calculation leaves out thermal and zero-point expansion."], "on_the_method": {"known_error": "We have no test on crystals of molecules or on bands as narrow as its holes', whose masses depend strongly on the functional, and whose real carriers often hop as small polarons."}}, "run_times": {"this_property": ["r²SCAN+rVV10 single point with band energies, 5 runs (48 atoms, 20 k-points): from 19 s (bands at 257 k-points) to 2.9 min (bands at 320 k-points) on 16 vCPUs, summing to 5.5 min.", "BoltzTraP2, band interpolation and Boltzmann transport (48 atoms, 10 bands, 526 irreducible k-points): 6 s on 4 vCPUs (AMD EPYC).", "Together these used 88 vCPU-minutes."]}}